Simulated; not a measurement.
{"material": "amorphous SiO₂/largely crystalline HfO₂ with an oxide layer of 75% Sn and 25% Ce", "family": "dipole layers between amorphous silica and largely crystalline hafnia", "design": {"dopant": "Sn", "codopant": "Ce", "share": 25}, "added_cations_1e14_per_cm2": {"Ce": 1.81, "Sn": 5.44}, "method": "Learned potentials made this structure. NEP89 quenched the two films, and PET-MAD relaxed them, and then, with every mass set to 25 u, melted the middle of the stack at 5000 K, held it at 3200 K for 4.5 ps, cooled it to 1400 K in 9 ps and then to 100 K, and relaxed it. r²SCAN at 500 eV (PAW, Γ point, dipole correction) then relaxed it for up to 12 steps, towards 0.12 eV/Å. Atoms tagged 0 stayed where the potentials put them, and those tagged 2 moved as one body. The undoped stacks' and crystalline oxides' values were calculated beforehand in the DFT code, with the same PAW files. A threshold shift is the vacuum step of a blank, which is the same stack with a layer of HfO₂, less this stack's.", "check_against_measurements": "This method missed its check: for six elements, differences between mean shifts were 0.32 V off, where 0.25 was allowed and predicting no change gives 0.44. That supports a large change's direction, and not its size. The other quantities are unchecked. No measured shift was compared for Ce. No measured shift was compared for Sn.", "limits": "There is no silicon channel, gate metal or fixed charge, and the layer was put at the interface by hand. The potentials have no explicit long-range electrostatics. PET-MAD's energies favour large dipoles more than r²SCAN's do, so it probably exaggerates differences between layers. The slab's free faces can set its gap. The melt's height is fixed by an assumed volume for each oxide, which the added thickness mostly repeats.", "note": "This is one small glass. Its step scatters from glass to glass by 0.6 to 1.2 V, depending on the layer, so only the mean of many is a prediction. A state's shares are as the DFT code divides it among the atoms, and another division would give other shares.", "zero_of_the_shifts": "The blank only adds HfO₂ to HfO₂, which should shift nothing, yet its vacuum step lies 0.26 ± 0.05 V from that of the stack with no layer, for an unknown cause. So the zero of these shifts is unsure by about that much, and those from the blank were mostly more negative than the measured ones. This layer's mean shift is negative from the blank and positive from the stack with no layer, so the calculation doesn't show which way it moves a threshold.", "threshold_shift_of_all_cells_V": {"mean": -0.17, "standard_error": 0.061, "cells": 120, "mean_from_the_stack_with_no_layer": 0.108}, "r2SCAN": {"vacuum_step_hafnia_less_silica_eV": -0.191, "slab_gap_eV": 0.728, "highest_filled_state_shares": {"O": 0.95, "Si": 0.0, "Hf": 0.04, "Sn": 0.01, "Ce": 0.0}, "lowest_empty_state_shares": {"O": 0.04, "Si": 0.0, "Hf": 0.0, "Sn": 0.0, "Ce": 0.96}, "threshold_shift_V": -1.486, "largest_force_left_eV_per_angstrom": 0.173, "dopants": {"Ce": {"effective_coordination_number": 4.56, "oxygen_bond_angstrom": 2.225, "share_of_its_oxygens_on_Si": 0.91, "share_of_its_oxygens_on_Hf": 0.27}, "Sn": {"effective_coordination_number": 4.79, "oxygen_bond_angstrom": 2.009, "share_of_its_oxygens_on_Si": 0.36, "share_of_its_oxygens_on_Hf": 0.56}}, "Si_O_Si_bridges": 37, "oxygens_on_one_Si": 21, "O_O_bonds": 0}, "structure_from_the_learned_potentials": {"cell_angstrom": [10.5, 10.5, 29.0], "elements": "O O O O Si O O Si Si Si O O Si O O O O Si Si O O O O O Si Si O Si O O O O O Si Si Si O Si Si Si Si O O O O O O Si O O O O O O O O O O Si Si Si O O Si O O Si O O O Si O O O Hf O O Hf O O O Hf O O Hf O Hf Hf O O O O Hf Hf Hf O O O Hf Hf O O O O O O O Hf Hf Hf Hf O O Hf Hf O O O O Hf O O Hf Hf O Hf O Hf O O O Hf O O O O O O Hf O O O O O O O O Sn O O O O O O O Sn Sn O O Sn Sn O O O O Ce Sn Ce", "tags": "010010111110011101101110100110101000000001110010011010100001000001101110212112121222212221121112211222222211111112221111121121121212121222221211111111111111111111111111", "positions_angstrom": [[6.782, 2.084, 7.302], [7.202, 0.222, 11.648], [2.41, 1.189, 8.099], [6.141, 0.869, 5.062], [10.106, 6.982, 13.418], [6.708, 7.78, 6.33], [4.113, 0.144, 14.009], [8.69, 0.97, 11.518], [0.288, 4.487, 9.412], [4.482, 1.731, 13.646], [8.98, 5.513, 16.67], [4.824, 8.987, 5.183], [7.979, 6.825, 6.749], [1.129, 3.131, 9.17], [4.622, 5.833, 10.006], [8.912, 7.119, 12.316], [10.348, 5.186, 7.984], [2.49, 2.293, 9.324], [7.877, 7.279, 9.545], [9.706, 1.882, 7.704], [9.819, 0.03, 12.168], [7.565, 5.831, 10.013], [9.488, 4.165, 10.296], [5.014, 4.557, 7.499], [2.699, 9.898, 14.061], [10.426, 5.354, 6.368], [1.465, 5.712, 5.917], [8.347, 5.553, 15.214], [2.111, 9.121, 9.229], [2.702, 5.34, 8.194], [1.235, 5.384, 10.452], [10.083, 3.88, 5.812], [3.075, 2.506, 13.726], [9.359, 0.531, 8.539], [7.016, 2.098, 5.689], [4.957, 0.007, 5.79], [5.346, 5.989, 5.24], [6.513, 0.741, 8.159], [1.21, 9.049, 7.822], [5.143, 7.518, 5.85], [9.977, 2.309, 6.158], [7.428, 8.468, 10.437], [8.367, 2.445, 12.084], [4.923, 7.487, 14.871], [9.336, 6.486, 5.873], [7.905, 10.429, 8.178], [2.497, 1.334, 10.654], [2.366, 6.455, 7.067], [0.948, 1.643, 5.823], [2.584, 9.024, 12.625], [5.974, 1.247, 9.594], [7.331, 5.355, 6.938], [9.621, 5.609, 14.161], [8.602, 1.874, 5.349], [3.724, 3.376, 9.394], [1.222, 7.476, 7.613], [6.362, 3.542, 5.289], [3.753, 7.246, 6.713], [2.174, 0.802, 6.503], [4.759, 5.689, 11.634], [5.979, 4.816, 6.219], [10.334, 9.829, 8.098], [5.356, 10.391, 7.388], [4.13, 4.898, 8.815], [1.809, 9.721, 6.475], [1.111, 6.531, 12.822], [1.579, 5.144, 12.016], [3.577, 0.885, 5.683], [9.275, 1.063, 10.024], [0.883, 3.831, 12.609], [5.737, 0.684, 11.089], [8.545, 7.534, 8.068], [7.715, 5.669, 22.111], [9.57, 6.999, 20.23], [2.463, 6.788, 22.408], [2.509, 1.534, 20.29], [2.779, 5.755, 17.958], [9.465, 1.536, 22.409], [1.412, 0.344, 14.206], [7.713, 8.195, 21.919], [4.995, 4.12, 19.184], [4.213, 4.204, 23.508], [4.205, 2.948, 21.925], [5.964, 8.16, 23.871], [2.463, 1.539, 22.409], [5.698, 2.14, 14.587], [5.966, 6.786, 22.403], [4.213, 9.453, 23.506], [2.466, 5.354, 23.938], [0.226, 4.312, 18.675], [2.54, 3.012, 18.247], [0.71, 8.194, 21.922], [2.445, 7.606, 17.118], [6.034, 3.42, 16.079], [6.194, 0.477, 17.708], [5.967, 5.352, 23.932], [0.712, 2.945, 21.927], [2.615, 7.168, 20.319], [4.264, 8.695, 19.653], [5.965, 1.537, 22.408], [9.464, 2.909, 23.88], [2.461, 8.161, 23.877], [5.964, 0.101, 23.934], [2.465, 0.103, 23.936], [4.213, 0.422, 22.116], [7.713, 2.944, 21.924], [6.076, 9.126, 20.139], [7.988, 8.842, 19.818], [7.824, 2.363, 19.529], [1.032, 2.948, 19.832], [0.74, 8.307, 19.775], [8.076, 4.489, 19.353], [5.028, 1.718, 12.085], [0.714, 9.45, 23.506], [7.714, 9.449, 23.505], [9.465, 0.099, 23.936], [4.903, 2.014, 17.257], [2.417, 6.199, 15.469], [2.627, 8.711, 15.169], [3.287, 7.076, 13.934], [7.743, 0.244, 18.952], [7.715, 0.42, 22.118], [3.545, 5.383, 19.797], [9.596, 5.823, 18.47], [9.463, 8.158, 23.874], [6.151, 7.528, 16.405], [2.257, 4.323, 20.63], [7.716, 4.203, 23.504], [1.06, 3.519, 15.76], [9.463, 5.352, 23.934], [6.19, 5.488, 16.994], [0.715, 4.201, 23.511], [9.66, 1.997, 20.208], [5.963, 2.912, 23.876], [4.298, 4.227, 15.684], [0.715, 0.418, 22.116], [0.716, 5.667, 22.118], [2.463, 2.912, 23.881], [9.466, 6.786, 22.404], [4.205, 8.197, 21.922], [4.48, 0.045, 18.771], [4.213, 5.671, 22.117], [9.854, 9.61, 19.834], [4.44, 7.793, 17.781], [5.963, 1.826, 20.196], [4.881, 7.147, 12.33], [5.376, 6.598, 20.173], [6.493, 5.548, 18.925], [7.545, 6.975, 14.981], [4.828, 9.826, 10.993], [5.953, 4.713, 12.03], [9.803, 1.652, 14.551], [3.224, 5.331, 12.31], [7.453, 4.288, 14.803], [7.596, 7.315, 18.44], [2.878, 9.918, 10.805], [4.136, 2.089, 19.182], [0.542, 7.257, 17.972], [7.304, 2.398, 17.569], [1.1, 2.491, 14.122], [9.831, 10.233, 14.104], [7.909, 9.57, 14.003], [10.416, 8.317, 14.28], [6.489, 9.462, 16.545], [2.283, 9.013, 18.624], [6.985, 8.343, 12.773], [2.621, 4.256, 16.613], [8.138, 4.509, 11.848]]}, "structure_after_r2SCAN": {"cell_angstrom": [10.5, 10.5, 29.0], "elements": "O O O O Si O O Si Si Si O O Si O O O O Si Si O O O O O Si Si O Si O O O O O Si Si Si O Si Si Si Si O O O O O O Si O O O O O O O O O O Si Si Si O O Si O O Si O O O Si O O O Hf O O Hf O O O Hf O O Hf O Hf Hf O O O O Hf Hf Hf O O O Hf Hf O O O O O O O Hf Hf Hf Hf O O Hf Hf O O O O Hf O O Hf Hf O Hf O Hf O O O Hf O O O O O O Hf O O O O O O O O Sn O O O O O O O Sn Sn O O Sn Sn O O O O Ce Sn Ce", "tags": "010010111110011101101110100110101000000001110010011010100001000001101110212112121222212221121112211222222211111112221111121121121212121222221211111111111111111111111111", "positions_angstrom": [[6.782, 2.084, 7.302], [7.255, 0.354, 11.654], [2.41, 1.189, 8.099], [6.141, 0.869, 5.062], [10.34, 7.348, 13.218], [6.708, 7.78, 6.33], [4.309, 0.438, 13.94], [8.767, 1.062, 11.522], [0.296, 4.538, 9.43], [4.677, 2.013, 13.555], [9.365, 5.861, 16.343], [4.824, 8.987, 5.183], [7.979, 6.825, 6.749], [1.121, 3.17, 9.167], [4.721, 5.864, 9.924], [9.182, 7.712, 12.149], [10.348, 5.186, 7.984], [2.473, 2.33, 9.309], [7.92, 7.424, 9.575], [9.706, 1.882, 7.704], [9.928, 0.175, 12.168], [7.65, 6.047, 10.232], [9.513, 4.249, 10.336], [5.014, 4.557, 7.499], [2.914, 10.171, 13.952], [10.426, 5.354, 6.368], [1.465, 5.712, 5.917], [8.598, 5.87, 14.964], [2.148, 9.116, 9.206], [2.702, 5.34, 8.194], [1.269, 5.496, 10.377], [10.083, 3.88, 5.812], [3.295, 2.818, 13.718], [9.359, 0.531, 8.539], [7.016, 2.098, 5.689], [4.957, 0.007, 5.79], [5.346, 5.989, 5.24], [6.513, 0.741, 8.159], [1.21, 9.049, 7.822], [5.143, 7.518, 5.85], [9.977, 2.309, 6.158], [7.426, 8.689, 10.317], [8.485, 2.516, 12.125], [5.27, 8.049, 14.586], [9.336, 6.486, 5.873], [7.905, 10.429, 8.178], [2.486, 1.382, 10.643], [2.366, 6.455, 7.067], [0.948, 1.643, 5.823], [2.838, 9.188, 12.571], [6.021, 1.335, 9.561], [7.331, 5.355, 6.938], [9.762, 5.915, 13.784], [8.602, 1.874, 5.349], [3.72, 3.39, 9.395], [1.222, 7.476, 7.613], [6.362, 3.542, 5.289], [3.753, 7.246, 6.713], [2.174, 0.802, 6.503], [4.905, 5.718, 11.546], [5.979, 4.816, 6.219], [10.334, 9.829, 8.098], [5.356, 10.391, 7.388], [4.13, 4.898, 8.815], [1.809, 9.721, 6.475], [1.305, 6.818, 12.628], [1.703, 5.358, 11.934], [3.577, 0.885, 5.683], [9.286, 1.098, 10.008], [1.047, 4.036, 12.55], [5.798, 0.799, 11.056], [8.545, 7.534, 8.068], [8.14, 6.178, 21.814], [9.962, 7.479, 19.927], [2.888, 7.297, 22.11], [2.878, 2.041, 20.034], [3.181, 6.129, 17.72], [9.89, 2.045, 22.112], [1.615, 0.595, 13.974], [8.138, 8.704, 21.622], [5.406, 4.553, 18.886], [4.638, 4.713, 23.21], [4.63, 3.456, 21.627], [6.389, 8.669, 23.573], [2.888, 2.048, 22.112], [5.974, 2.437, 14.369], [6.39, 7.295, 22.105], [4.638, 9.962, 23.208], [2.891, 5.863, 23.64], [0.658, 4.81, 18.36], [2.883, 3.359, 17.933], [1.135, 8.703, 21.624], [2.8, 7.952, 16.878], [6.347, 3.67, 15.892], [6.562, 0.76, 17.809], [6.392, 5.861, 23.634], [1.136, 3.454, 21.629], [3.056, 7.627, 20.026], [4.607, 9.126, 19.36], [6.39, 2.046, 22.11], [9.889, 3.418, 23.582], [2.886, 8.67, 23.58], [6.388, 0.61, 23.637], [2.89, 0.612, 23.638], [4.638, 0.931, 21.818], [8.138, 3.453, 21.626], [6.533, 9.633, 19.362], [8.495, 9.267, 19.51], [8.257, 2.815, 19.261], [1.417, 3.43, 19.542], [1.164, 8.71, 19.489], [8.502, 4.943, 19.068], [5.086, 1.897, 11.96], [1.138, 9.959, 23.209], [8.139, 9.958, 23.207], [9.89, 0.608, 23.638], [5.298, 2.271, 17.063], [2.788, 6.492, 15.225], [2.878, 9.003, 15.056], [3.634, 7.396, 13.721], [8.32, 0.74, 18.776], [8.139, 0.929, 21.82], [4.005, 5.835, 19.553], [9.967, 6.266, 18.147], [9.888, 8.667, 23.576], [6.478, 7.976, 16.2], [2.682, 4.796, 20.312], [8.14, 4.712, 23.207], [1.298, 3.937, 15.578], [9.888, 5.861, 23.636], [6.595, 5.902, 16.692], [1.139, 4.71, 23.213], [10.1, 2.493, 19.936], [6.388, 3.421, 23.578], [4.644, 4.535, 15.552], [1.139, 0.927, 21.819], [1.141, 6.176, 21.82], [2.888, 3.42, 23.584], [9.891, 7.295, 22.107], [4.63, 8.706, 21.624], [4.652, 0.492, 18.667], [4.638, 6.18, 21.819], [10.338, 10.047, 19.458], [4.82, 8.159, 17.509], [6.364, 2.205, 19.865], [5.164, 7.172, 12.207], [5.874, 7.084, 19.902], [6.912, 5.976, 18.622], [7.78, 7.268, 14.688], [4.911, 9.935, 10.93], [6.0, 4.645, 11.951], [10.056, 1.873, 14.611], [3.351, 5.517, 12.189], [7.744, 4.578, 14.508], [8.069, 7.706, 18.113], [2.968, 9.998, 10.705], [4.487, 2.538, 18.917], [0.918, 7.67, 17.668], [7.665, 2.812, 17.353], [1.317, 2.728, 14.075], [10.01, 10.473, 14.112], [8.095, 9.836, 14.005], [10.669, 8.566, 14.237], [6.906, 9.852, 16.507], [2.688, 9.395, 18.315], [7.201, 8.579, 12.719], [2.911, 4.644, 16.372], [8.205, 4.567, 11.974]]}, "run_times": ["melt and quench of 2 cells with the learned potential PET-MAD, 64 runs (168 atoms): 2,030 to 7,468 s each on 4 vCPUs (AMD EPYC, Intel Xeon).", "r²SCAN relaxation, 128 runs (168 atoms): 374 to 7,427 s each on 16 vCPUs (AMD EPYC, Intel Xeon).", "HSE06 single point, 3 runs (168 atoms): 549 to 1,929 s each on 16 vCPUs (AMD EPYC, Intel Xeon)."]}